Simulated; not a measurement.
{"formula": "Sc3MnNi8", "space_group": "R3m", "property": "Bader charges", "method": {"name": "r²SCAN, with Bader's analysis of the density", "program": "our DFT code", "known_error": "In our tests on over 100 crystals, our DFT code's and VASP's mean charges of an element differed by 0.01 e in the median, and by about 0.3 e at most, in perchlorates, where our DFT code's match a calculation with all the electrons."}, "notes": ["Sites are numbered by element in the order of the structure's list, and are given only where an element's atoms differ by 0.05 e or more.", "A Bader charge is not an oxidation state: in a salt it's usually smaller, and in an alloy it also counts how the atoms share the space.", "Our own script averages the atoms' charges, and gives any maximum of the density on a bond between two like atoms of a non-metal or metalloid to those atoms.", "Electrons between the atoms, as in an electride, count as an atom's unless the density has a maximum there.", "The remaining notes are on the crystal's structure and ground state.", "r²SCAN can give a metal moments that are too large, or that the real one lacks, and can choose the wrong order."], "values": {"mean_charges_e": {"Sc": 1.53, "Mn": 0.52, "Ni": -0.64}, "charges_of_unlike_sites_e": {"Ni1": -0.55, "Ni2": -0.72, "Ni3": -0.65, "Ni4": -0.62}, "mean_basin_volumes_Å3": {"Sc": 10.5, "Mn": 13.2, "Ni": 14.0}}, "structure": {"cell": {"a": 4.798, "c": 23.556}, "sites": [["Sc", "3a", 0, 0, 0], ["Sc", "3a", 0, 0, 0.1281], ["Sc", "3a", 0, 0, 0.51], ["Mn", "3a", 0, 0, 0.6317], ["Ni", "3a", 0, 0, 0.3166], ["Ni", "3a", 0, 0, 0.8167], ["Ni", "9b", 0.1672, 0.8328, 0.3997], ["Ni", "9b", 0.1675, 0.8325, 0.9006]], "relaxed_in": "r²SCAN", "starting_structure": "a calculated one from the Alexandria database"}, "ground_state": {"method": "r²SCAN", "program": "our DFT code", "energy_above_hull_meV_per_atom": 0, "magnetic_order": "ferromagnetic"}, "run_times": {"this_property": ["Our DFT code, r²SCAN single point with Bader charges (12 atoms, 784 k-points, spin-polarised): 57 s on 16 vCPUs (AMD EPYC)."]}}